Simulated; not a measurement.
{"formula": "LaAlO3", "space_group": "Cmcm", "property": "point defect", "of": {"defect": "Si on Al's site", "site": ["Al", "8g", 0.1289, 0.7944, 0.25]}, "method": {"name": "DD-RSH-CAM supercell at one k-point, with the atoms held where r²SCAN left them after a search in PBEsol, and corrected for its size", "program": "VASP 6.6.1, with our DFT code for the band gap and the permittivities, and pydefect 0.10.1 for the correction", "known_error": "Seventeen donors' levels were 0.19 eV from measured ones on average, but the six deeper than 0.1 eV were 0.4 off and the worst 1.7."}, "notes": ["Only the nearest neighbours are listed, so longer bonds may be left out.", "In our tests on nine oxides of Zn, Cd or main-group metals, DD-RSH-CAM's gap was always wider than the measured one, by 0.7 eV on average. So this gap may be too wide, and levels may lie nearer one edge or both than is given.", "The remaining notes are on the crystal's structure and ground state.", "The gap in r²SCAN is typically 20 to 30% too narrow, by our tests."], "caution": "Some of these results are doubtful; see the notes after them.", "structure": {"cell": {"a": 12.304, "b": 7.095, "c": 10.177}, "sites": [["La", "4a", 0, 0, 0], ["La", "8e", 0.3292, 0, 0], ["Al", "4c", 0, 0.406, 0.25], ["Al", "8g", 0.1289, 0.7944, 0.25], ["O", "4c", 0, 0.9042, 0.25], ["O", "8f", 0, 0.3118, 0.0911], ["O", "8g", 0.1191, 0.5458, 0.25], ["O", "16h", 0.1773, 0.1565, 0.5936]], "relaxed_in": "r²SCAN", "starting_structure": "a calculated one from the Alexandria database"}, "values": {"host_band_gap_eV": 7.79, "stable_charges": [1, -1], "further_charges_may_be_stable": true, "transition_levels": [{"charges": "+1/-1", "above_valence_band_eV": 7.09, "below_conduction_band_eV": 0.7}]}, "ground_state": {"method": "r²SCAN", "program": "our DFT code", "energy_above_hull_meV_per_atom": 50, "magnetic_order": "none"}, "notes_on_the_results": {"notes": ["Charges from +1 to −3 were calculated, in a supercell of 90 atoms whose images lie 10.2 Å apart. There, at one mean-value k-point, away from Γ, VASP relaxed 21 defect structures with PBEsol, and then, with r²SCAN, the best at each charge that the defect held. A relaxation stops, often at its first step in the second functional, once it is predicted to gain under 4 meV more in the first or 8 meV in the second, and that gain is counted. One that runs out of steps may have up to 50 meV left. The size correction (after Kumagai and Oba) uses a static permittivity of 10.8 to 15.0 by axis. Of two sites it is on the one that is lowest at a charge of +1, by 0.09 eV in PBEsol. Its other charges were started only there, and on another site its levels may differ.", "VASP then ran DD-RSH-CAM on five of the defect's structures and on the perfect cell, with the atoms held. Those are the states that were stable in r²SCAN or might become so, and the hybrid hasn't tested any other charge. The valence-band top is the perfect cell's highest level, moved by r²SCAN's step from its k-point to the true top, and the gap of 7.8 eV is DD-RSH-CAM's by our DFT code. DD-RSH-CAM's share of exact exchange falls from 100% at short range to 30% at long range, which is the inverse of the crystal's electronic permittivity, and is half way between at 0.4 Å.", "A charge of −2 or −3 isn't counted, since in r²SCAN the last carrier at −2 lies on the host, and is repelled by the defect.", "As the Fermi level rises through the gap, the defect's charge seems to go from +1 to −1, then −2, then −3. (+1/−1) lies 7.09 eV above the valence-band top and 0.70 eV below the conduction-band bottom. It takes more than one electron at once (negative U), and there the charge 0 lies 0.67 eV higher by a hydrogen-like estimate. (−1/−2) isn't settled, and came out 7.63 eV above the valence-band top and 0.17 eV below the conduction-band bottom. (−2/−3) isn't settled, and came out 7.77 eV above the valence-band top and 0.03 eV below the conduction-band bottom.", "Counting from the valence-band top, the study from r²SCAN's energies, in HSE06's gap of 6.1 eV, has (+1/−1) at 5.49 eV; (−1/−2) at 6.06 eV. That puts (+1/−1) 0.59 eV and (−1/−2) 0.02 eV below HSE06's conduction-band bottom. Not all of that study's levels are settled.", "At a charge of +1, it has 4 O at 1.62 to 1.65 Å, where Al had 4 O at 1.73 to 1.77 Å. At a charge of −1, it has 3 O at 1.66 to 1.70 Å, where Al had 4 O at 1.73 to 1.77 Å (of which 1 O is now 2.96 Å away), and lies 0.3 Å off the site, and one O atom has moved 1.5 Å away from the defect's site. At a charge of −2, with one unpaired electron and 46% of the atoms' spin on two La, it has 3 O at 1.69 to 1.73 Å, where Al had 4 O at 1.73 to 1.77 Å (of which 1 O is now 2.90 Å away), and lies 0.3 Å off the site, and one O atom has moved 1.5 Å away from the defect's site. At a charge of −3, it has 3 O at 1.70 to 1.85 Å, where Al had 4 O at 1.73 to 1.77 Å (of which 1 O is now 3.29 Å away), and one O atom has moved 1.8 Å away from the defect's site.", "Much of the conduction-band bottom lies on La, whose 4f levels r²SCAN misplaces, so the defect's levels are less sure than usual. That near the conduction-band bottom, and at so high a charge, (−1/−2) and (−2/−3) may not lie in the gap at all, given the error of the correction for the cell's size.", "The remaining notes are on the crystal's structure and ground state.", "The crystal lies 50 meV per atom above another structure of this formula, a measured one (COD 1521190) in space group R-3c."]}, "run_times": {"this_property": ["Our DFT code, r²SCAN DFPT permittivity and Born charges with their ground state (30 atoms, 24 k-points, further k-points of its own for the field's response): 21 s on 16 vCPUs (AMD EPYC).", "Our DFT code, RPA@r²SCAN dielectric matrix at one q-point with its ground state (30 atoms, 3 k-points, 1,853 empty bands, 150 eV screening cutoff): 52 s on 16 vCPUs (AMD EPYC).", "Our DFT code, DD-RSH-CAM single point (30 atoms, 18 k-points): 87 s on 16 vCPUs (AMD EPYC).", "Our DFT code, DD-RSH-CAM's screened stand-in single point with band energies (30 atoms, 18 k-points, bands at 1 k-point): 93 s on 16 vCPUs (AMD EPYC).", "Our DFT code, r²SCAN single point (30 atoms, 24 k-points): 14 s on 4 vCPUs (AMD EPYC).", "Our DFT code, HSE06 single point with band energies (30 atoms, 18 k-points, bands at 1 k-point): 3.4 min on 16 vCPUs (AMD EPYC).", "Our DFT code, r²SCAN single point with band energies (30 atoms, 48 k-points, bands at 4 k-points): 19 s on 4 vCPUs (AMD EPYC).", "Our DFT code, r²SCAN DFPT Γ-point phonons, permittivity and Born charges with their ground state (30 atoms, 24 k-points, further k-points of its own for the field's response): 66 s on 16 vCPUs (AMD EPYC).", "pydefect, finite-size charge corrections, 33 runs: 2 to 9 s each on 4 vCPUs, summing to 95 s.", "Its runs, timed or not, include those on the perfect crystal, and the semilocal search for the defect's structures."]}}